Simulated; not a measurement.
{"formula": "BeO", "space_group": "P6_3mc", "property": "relaxed structure and ground state", "method": {"name": "BEEF-vdW", "program": "VASP 6.6.1", "in_general": "The crystal is relaxed with density functional theory in VASP, a plane-wave PAW code, using BEEF-vdW, a nonlocal van der Waals functional that was trained on molecules, solids and surfaces, with spin. DFT starts from a learned potential's guess (PET-MAD or PET-OMat) where that lies near the starting structure, and from the starting structure too where the guess goes far. A few collinear magnetic orders are tried wherever a moment survives, and the relaxation keeps the starting symmetry unless such an order lowers it. All this is at 0 K, for perfectly ordered crystals, without zero-point energy, spin–orbit coupling or a Hubbard U. VASP gives the energies, forces and stresses, and our own optimiser moves the atoms and the cell, with the stress corrected for the finite cutoff."}, "values": {"volume_Å3_per_atom": 7.11, "density_g_per_cm3": 2.92, "formation_energy_eV_per_atom": -2.744, "band_gap_eV": 7.57, "least_direct_gap_eV": 7.57, "magnetic_order": "none"}, "structure": {"cell": {"a": 2.724, "c": 4.423}, "sites": [["Be", "2b", "1/3", "2/3", 0], ["O", "2b", "1/3", "2/3", 0.3782]], "relaxed_in": "BEEF-vdW", "starting_structure": "a measured one from the Crystallography Open Database", "before_relaxation": {"space_group": "P6_3mc", "cell": {"a": 2.698, "c": 4.38}, "sites": [["Be", "2b", "1/3", "2/3", 0], ["O", "2b", "1/3", "2/3", 0.378]]}}, "measured": ["Measured at an unlisted temperature: a = 2.698 Å and c = 4.380 Å (Wyckoff, Crystal Structures, volume 1, 1963; COD 9008861). The relaxed volume is 2.9% larger. In the measured cell, the relaxed fractional coordinates put every atom within 0.01 Å of its measured place."], "notes_on_the_results": {"notes": ["Relaxed BeO: space group P6_3mc, 4 atoms in the primitive cell, 7.11 Å³ per atom, 2.92 g/cm³", "Neighbours: Be has 4 O (3 at 1.66 and 1 at 1.67 Å) [BeO₄ tetrahedron]. O has 4 Be (3 at 1.66 and 1 at 1.67 Å). The shortest Be–Be distance is 2.71 Å.", "Formation energy: −2.744 eV per atom, from hcp Be (space group P6_3/mmc) and O₂ molecules.", "Magnetism: no moments survive from a start with parallel spins.", "Band gap (BEEF-vdW): 7.57 eV, direct, at Γ."]}, "run_times": {"this_calculation": ["VASP, BEEF-vdW single point, 2 runs (4 atoms): 13 s (196 k-points, spin-polarised, light settings) and 14 s (847 k-points) on 16 vCPUs (AMD EPYC).", "The learned potential PET-OMat, finite-difference Hessian to precondition DFT's relaxation (4 atoms): 10 s on 4 vCPUs (AMD EPYC).", "VASP, BEEF-vdW relaxation (4 atoms, 196 k-points, 3 steps): 23 s on 16 vCPUs (AMD EPYC).", "VASP, BEEF-vdW single point with band energies (4 atoms, 405 k-points, bands at 177 k-points): 17 s on 16 vCPUs (AMD EPYC).", "Together these used 19 vCPU-minutes."]}}